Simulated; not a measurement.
{"step": "WBr5* + AlH3* → AlH3Br* + WBr4*", "face": "W(110)", "about": "Part of a network of reactions for the thermal atomic layer deposition of W on itself. The slab was cut from the crystal at rev-vdW-DF2's lattice (a = 3.172 Å), and is 6.7 Å thick, with its lowest 50% of atoms held. In rev-vdW-DF2's tests of this slab with Cl, CO and an adatom, a finer k-mesh than the energies' moved an energy of adsorption by up to 0.04 eV (2.1%), a wider cell (where the site was the same) by 0.010 eV (0.5%), and more held layers by 0.02 eV (0.8%), where the percentages are of those energies' mean size.", "method": "Plane-wave PAW DFT in our DFT code. rev-vdW-DF2 made the structures and vibrations, from starts that learned potentials proposed, and r²SCAN+rVV10, optB88-vdW and RPBE are single points on those structures. optB88-vdW is close kin to rev-vdW-DF2, so their agreement shows little, and RPBE has no dispersion, so it binds large fragments too weakly. A star marks what is adsorbed. Each fragment is alone in its cell on a clean face, where a film that grows is crowded and rough. Energies are electronic, with no zero-point energy unless they say so. The slab is W64, with its lowest 32 atoms held, in a cell of 1.14 nm² by 25 Å, with a dipole correction. Its k-mesh is 3×3 for structures and 3×3 for energies, which are extrapolated from a Gaussian smearing of 0.2 eV. Each energy had a search for lower electronic states. rev-vdW-DF2's also tested for a magnet, and the other methods have spin only where it found one. Reactants and products are each at their lowest found, and apart, from runs that aren't among those timed here. For a metal complex that any cycle doses, a whole silane, H2, O2, O3 and N2O, that is only among the forms in which it lands from the gas.", "search": "The learned potential PET-MAD began 36 scans and 80 guesses with the bonds half made, and refined the lowest.", "known_errors": ["Against 9 binding energies of H, O and small molecules on Ru, Rh and Ir, derived from measurements, the mean absolute error was 0.33 eV (29% of the mean size) in rev-vdW-DF2, 0.49 (43%) in r²SCAN+rVV10, 0.33 (29%) in optB88-vdW and 0.29 (25%) in RPBE. In rev-vdW-DF2, all of them were too strong. RPBE's error is mostly that of NH₃ and two alkanes, which it binds too weakly or not at all. In rev-vdW-DF2, 7 differences between them of over 0.2 eV (0.61 on average) were 25% off, and 100% had the right sign. So rev-vdW-DF2 missed our pass mark (0.2 eV and 25%, with differences under 50% off and 85% right in sign). Trends between faces are barely tested. No measured case had a halogen, a precursor or a large ligand, or was on Mo or a compound.", "In all 26 whole reactions that were checked against tabulated enthalpies (of metal halides, carbonyls and RuO₄), all four methods put the way from the gaseous precursor to the film too far uphill, by a mean 1.6 to 1.9 eV a molecule (47% to 57% of the mean size). Their spread doesn't show this error, and how it's shared among the steps is unknown.", "A random 162 steps were searched again on PET-MAD alone, about three times as hard and from another seed. In rev-vdW-DF2 its top was over 0.1 eV lower (about 14% of a typical barrier) in 24, and that much higher in 11. Only 10 of the lower ones were converged saddles that lead to the products, and those were at most 0.5 eV lower.", "As a test of the program alone, VASP made r²SCAN+rVV10 single points on the same structures for 1099 steps of smaller fragments without spin. Its barriers differed from our DFT code's by a mean 0.004 eV (0.6% of their mean size), and by at most 0.03."], "outcome": "Its barrier is unknown, which doesn't show that the step is slow. The search with the potential found no path from these reactants to these products.", "reaction_energy_eV": {"rev-vdW-DF2": -0.88, "r²SCAN+rVV10": -0.98, "optB88-vdW": -0.91, "RPBE": -1.04, "range": "0.16 eV, 17% of their mean size (0.10 eV without RPBE)", "signs": "agree"}, "run_times": ["a search for a fragment's poses with the learned potential PET-MAD (70 atoms): 844 s on 16 vCPUs (Intel Xeon).", "a search for a step's saddles with the learned potential PET-MAD (74 atoms): 2,057 s on 16 vCPUs (Intel Xeon)."]}